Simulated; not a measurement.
{"formula": "Sr5Te4Se", "space_group": "I4/mmm", "property": "lattice thermal conductivity", "of": {"temperature_K": 300}, "method": {"name": "the phonons' Boltzmann equation with three-phonon, four-phonon and isotope scattering, and wave-like tunnelling between branches, on forces from r²SCAN+rVV10", "program": "The DFT code, phono3py 4.13 and FourPhonon 1.3, with our own scripts for the force constants", "known_error": "In our test of r²SCAN near 300 K on 44 crystals that are bonded in three dimensions, it lay typically 13% above single crystals' measured values and 50% above polycrystals', and one in ten was off by a factor of 2."}, "notes": ["Te and Se are ordered here on sites with like surroundings, over which a real sample may mix them at random. The conductivity is the ordered model's. Scattering by disorder is left out, so the disordered alloy's may be several times lower, above all where it mixes unlike masses.", "The conductivity is a mean over directions, for the perfect lattice as it is at 0 K, whether or not that survives to this temperature.", "The force constants were fitted to the forces in 82 randomly displaced supercells, with Born charges found by perturbation theory with r²SCAN.", "The strongest bonds set the cubic forces' share, which says little of a loosely held atom.", "The carriers' medians are weighted by the heat that each mode carries, and that of the free path needn't be the product of the other two. These medians follow whichever modes still carry the heat, so more scattering can raise them.", "Branches are counted from the lowest at each wavevector.", "The phonons' mesh has 1,014 wavevectors, and a listed mode's share of the heat is that of all its equivalent wavevectors together. The modes nearest Γ also stand for the longer waves that the mesh misses, so their shares, and those of the lowest frequencies, depend on the mesh. The four-phonon rates are sampled at random, so the lifetime and share of a mode that is scattered mostly that way can be far off.", "Tunnelling between branches is in the conductivity, and is left out of the shares of the heat and of the medians.", "An element's sites are numbered in the order in which the structure lists them.", "Wavevectors q are in the reciprocal axes of the conventional cell.", "The values leave out spin–orbit coupling.", "The remaining notes are on the crystal's structure and ground state.", "The gap in r²SCAN+rVV10 is typically 20 to 30% too narrow, by our tests.", "With spin–orbit coupling a gap in r²SCAN+rVV10 is usually too narrow, so it needn't be nearer the real one than the gap without."], "values": {"conductivity_W_per_m_K": 6.4, "conductivity_by_axis_W_per_m_K": {"a": 7.2, "b": 7.2, "c": 4.7}, "isotopically_pure_conductivity_W_per_m_K": 6.5, "conductivity_in_100_nm_grains_W_per_m_K": 4.3, "conductivity_by_axis_within_one_100_nm_grain_W_per_m_K": {"a": 5.0, "b": 5.0, "c": 2.9}, "frequency_below_which_heat_is_carried_in_100_nm_grains_cm-1": {"50%": 63, "90%": 103}, "percent_of_heat_by_the_lowest_three_branches_in_100_nm_grains": 34, "lattice_thermal_diffusivity_mm2_per_s": 5.6, "isochoric_heat_capacity_MJ_per_m3_K": 1.13, "heat_carriers": {"median_free_path_nm": 30, "median_speed_km_per_s": 1.8, "median_lifetime_ps": 15, "percent_of_heat_capacity_that_carries_half_the_heat": 5.9}, "frequency_below_which_heat_is_carried_cm-1": {"50%": 54, "90%": 97}, "percent_of_heat_by_frequency_cm-1": {"0 to 20": 14, "20 to 40": 19, "40 to 60": 25, "60 to 80": 22, "80 to 100": 11, "100 to 120": 5, "over 120": 4}, "percent_of_heat_by_branch": {"1": 22, "2": 14, "3": 11, "4": 6, "5": 6, "6": 5, "7 to 30": 36}, "modes_that_carry_the_most_heat": [{"branch": 1, "at": "q = (1/13, 0, 0)", "equivalent_wavevectors": 4, "frequency_cm-1": 10, "speed_km_per_s": 1.9, "lifetime_ps": 520, "percent_of_heat": 2.9}, {"branch": 3, "at": "q = (1/13, 0, 1/3)", "equivalent_wavevectors": 8, "frequency_cm-1": 23, "speed_km_per_s": 3.5, "lifetime_ps": 61, "percent_of_heat": 2.0}, {"branch": 1, "at": "q = (1/13, 1/13, 1/3)", "equivalent_wavevectors": 8, "frequency_cm-1": 16, "speed_km_per_s": 1.8, "lifetime_ps": 280, "percent_of_heat": 2.0}, {"branch": 1, "at": "q = (0, 0, 1/3)", "equivalent_wavevectors": 2, "frequency_cm-1": 6, "speed_km_per_s": 1.8, "lifetime_ps": 1400, "percent_of_heat": 1.8}, {"branch": 2, "at": "q = (0, 0, 1/3)", "equivalent_wavevectors": 2, "frequency_cm-1": 6, "speed_km_per_s": 1.8, "lifetime_ps": 1400, "percent_of_heat": 1.8}, {"branch": 1, "at": "q = (1/13, 1/13, 2/3)", "equivalent_wavevectors": 8, "frequency_cm-1": 19, "speed_km_per_s": 1.8, "lifetime_ps": 210, "percent_of_heat": 1.2}, {"branch": 1, "at": "q = (1/13, 1/13, 0)", "equivalent_wavevectors": 4, "frequency_cm-1": 14, "speed_km_per_s": 1.8, "lifetime_ps": 300, "percent_of_heat": 1.1}, {"branch": 2, "at": "q = (1/13, 1/13, 0)", "equivalent_wavevectors": 4, "frequency_cm-1": 14, "speed_km_per_s": 1.8, "lifetime_ps": 260, "percent_of_heat": 1.0}], "heat_capacity_weighted_anharmonic_linewidth_percent_of_frequency": 1.2, "cubic_forces_at_classical_thermal_displacements_percent_of_harmonic": 18, "four_phonon_percent_of_heat_carrying_phonons_scattering": 17, "tunnelling_percent_of_conductivity": 4}, "structure": {"cell": {"a": 4.664, "c": 32.897}, "sites": [["Sr", "2a", 0, 0, 0], ["Sr", "4e", 0, 0, 0.2], ["Sr", "4e", 0, 0, 0.4043], ["Te", "4e", 0, 0, 0.099], ["Te", "4e", 0, 0, 0.3016], ["Se", "2b", 0, 0, 0.5]], "relaxed_in": "r²SCAN+rVV10", "starting_structure": "a calculated one from the Alexandria database"}, "ground_state": {"method": "r²SCAN+rVV10", "program": "dft", "energy_above_hull_meV_per_atom": 19, "magnetic_order": "none"}, "notes_on_the_results": {"notes": ["The conductivity would be 30% higher without four-phonon scattering, and 2% lower in the relaxation-time approximation.", "Our own correction for the longest sound waves, which phono3py's mesh samples poorly, gives 5% of the conductivity.", "The grains' walls are taken to scatter every phonon. The conductivity in grains includes 0.25 W/(m K) of tunnelling, which was calculated again with the walls' scattering added to the modes' widths. The values by axis within one grain include tunnelling.", "Tunnelling isn't calculated again for the mean values without four-phonon scattering and with one isotope of each element, but is held at 0.24 W/(m K).", "By the fitted force constants, the lowest optical mode at Γ is 33 cm⁻¹, moving the atoms mostly perpendicular to c, with 46% of its kinetic energy on Sr (23% on Sr2 and 14% on Sr1), 44% on Te (33% on Te2 and 11% on Te1) and 10% on Se; and the lowest mode of the waves that double the cell, at the zone-boundary point q = (0, 0, 1), is 18 cm⁻¹, moving the atoms mostly perpendicular to c, with 45% of its kinetic energy on Sr (25% on Sr3 and 17% on Sr1), 41% on Te (36% on Te1) and 14% on Se. Under 40 cm⁻¹ the fit can be off by tens of cm⁻¹, and can hide a weak instability. A mode can be low because its atoms are heavy, so these shares needn't show which atom is held most loosely.", "A separate calculation of its harmonic spectrum, by frozen waves, found no imaginary mode at its own wavevectors."]}, "run_times": {"this_property": ["Drawing of randomly displaced supercells: 1 s on 4 vCPUs (AMD EPYC).", "r²SCAN+rVV10 single point, 86 runs: from 7 s (30 atoms, 6 k-points) to 38 s (50 atoms, 18 k-points) on 16 vCPUs (AMD EPYC), summing to 18 min.", "r²SCAN DFPT permittivity and Born charges with their ground state (10 atoms, 49 k-points, further k-points of its own for the field's response): 26 s on 16 vCPUs (AMD EPYC).", "phono3py and FourPhonon, phonon Boltzmann transport with three-phonon scattering and randomly sampled four-phonon processes, after a fit of force constants to given forces (10 atoms, 1,014 three-phonon q-points): 5.1 min on 16 vCPUs (Intel Xeon).", "Together these used 6.4 vCPU-hours."]}}